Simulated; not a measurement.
{"formula": "Zr2BiS", "space_group": "R3m", "property": "electric field gradients and quadrupole couplings", "method": {"name": "r²SCAN", "program": "dft", "known_error": "In our tests on 74 crystals, 83 quadrupole couplings of various elements lay typically 10% from the measured ones, and within 25% four times in five, though small ones can be far off."}, "notes": ["The gradients are for atoms at rest. Vzz is the tensor's principal value of largest size. A coupling is the size of eQVzz/h, for the isotope's tabulated quadrupole moment Q (Stone, IAEA, INDC(NDS)-0833, 2021, and for Bi arXiv:2503.19488). A site's number counts its element's sites in the structure's order. The gradients are calculated with harder PAW data than usual, which can change the gradients at elements other than Bi by about a tenth.", "Spin–orbit coupling is left out, which can move the gradients at and beside Bi. In our tests it moved some heavy elements' by next to nothing, and Bi's in Bi₂Se₃ by over half."], "caution": "Some of these results are doubtful; see the notes after them.", "structure": {"cell": {"a": 3.824, "c": 20.52}, "sites": [["Zr", "3a", 0, 0, 0], ["Zr", "3a", 0, 0, 0.2055], ["Bi", "3a", 0, 0, 0.4351], ["S", "3a", 0, 0, 0.6037]], "relaxed_in": "r²SCAN", "starting_structure": "a calculated one from the Alexandria database"}, "values": {"sites": {"Zr1": {"Vzz_1e21_V_per_m2": -0.59, "asymmetry": 0.0, "isotope": "91Zr", "quadrupole_coupling_size_MHz": 2.51, "highest_NQR_line_MHz": 0.754}, "Zr2": {"Vzz_1e21_V_per_m2": 0.3, "asymmetry": 0.0, "isotope": "91Zr", "quadrupole_coupling_size_MHz": 1.26, "highest_NQR_line_MHz": 0.379}, "Bi": {"Vzz_1e21_V_per_m2": -14.0, "asymmetry": 0.0, "Vzz_axis": "along c", "isotope": "209Bi", "quadrupole_coupling_size_MHz": 143, "highest_NQR_line_MHz": 23.8}, "S": {"Vzz_1e21_V_per_m2": -1.6, "asymmetry": 0.0, "isotope": "33S", "quadrupole_coupling_size_MHz": 2.68, "highest_NQR_line_MHz": 1.34}}}, "ground_state": {"method": "r²SCAN", "program": "dft", "energy_above_hull_meV_per_atom": 112, "magnetic_order": "none"}, "notes_on_the_results": {"notes": ["By Löwdin's projections, Bi's p orbital along the axis of Vzz holds 1.28 electrons, and the two across it 1.20 each on average. These counts move charge from anions to cations, so they compare only between sites with like neighbours, and to about 0.03 electron. In our tests an imbalance of under 0.2 electron followed the gradient poorly.", "At Zr1, Zr2 and S, a coarser mesh of k-points may change the gradient by up to a quarter, or by 0.04 × 10²¹ V/m² where it is small."]}, "run_times": {"this_property": ["r²SCAN single point with electric field gradients, 2 runs (4 atoms, 800 eV cutoff): 22 s (5,324 k-points) and 54 s (13,500 k-points) on 16 vCPUs (AMD EPYC).", "r²SCAN single point (4 atoms, 2,916 k-points): 20 s on 4 vCPUs (AMD EPYC).", "Together these used 22 vCPU-minutes."]}}